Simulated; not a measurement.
{"property": "hyperfine couplings of a paramagnetic defect, as ESR and ENDOR would see them", "host": "β-Ga₂O₃", "formula": "Ga2O3", "defect": "Te on a site of O", "symbol": "Te_O", "charge": 1, "spin_S": "1/2", "lies_on": "site 1 of O's 3 kinds (3 Ga at a mean 1.91 Å in the crystal)", "method": "Every coupling is calculated by DFT, and not measured, in the plane-wave PAW program VASP 6.6.1 (a patched build), with the tensors as in Szász, Hornos, Marsman and Gali (Phys. Rev. B 88, 075202). Each is under its method's name: the screened hybrid HSE06; DD-PBE0, an unscreened hybrid with a share of 1/ε∞ = 0.265 of exact exchange (with ε∞ from r²SCAN in our DFT code); the meta-GGA r²SCAN; or the GGA PBEsol. With less exact exchange a trapped carrier tends to spread further. The cell has 170 sites, on r²SCAN's lattice from our DFT code, with the Γ point alone, a cutoff of 405 eV and the PAW files Ga_d_GW, O and Te_GW. The starting structure and the spin came from an earlier search over sites, shapes and spins, in r²SCAN and HSE06 in our DFT code. HSE06 relaxed it at that spin, aiming at forces under 0.05 eV/Å. Each method was then made self-consistent at that one structure and spin, from HSE06's orbitals. The contact term includes VASP's perturbative term for the core's polarisation at O, which VASP finds with a GGA's potential in every method. It leaves out the frozen core's polarisation at Ga and Te. The calculation is scalar-relativistic, with no spin–orbit coupling, and so has no g shift and no orbital term. It has no vibrations either. Nuclear spins, moments and abundances are from EasySpin's table, after Stone (IAEA INDC(NDS)-0658 and 0650).", "lab_check": "For nuclei other than transition-metal guests' own, the method passed its check against 73 measured couplings of 45 centres: HSE06's median error in a coupling's size was 7%, with 65 within 30%. DD-PBE0's was 7%, r²SCAN's 10% and PBEsol's 19%. HSE06's median error in 16 measured quadrupole couplings' sizes was 8%, and 58 of 71 centres had the point group of their source's model. Signs weren't checked, and many of the measured values were read from abstracts or from others' tables. Another 8 measured centres have no finished calculation.", "known_error": "In tests in HSE06 on a few centres, the largest coupling of the atom with the most spin changed by up to 7% in a cell twice as large (5 centres, in SiC, AlN, Si₃N₄ and HfO₂), by up to 3% with a higher cutoff and finer grids (9 centres), and by under 1% when relaxed further (10). In the first two of those tests, weaker couplings changed by up to 11% and 6%. All of those were at the Γ point. For five more centres in smaller cells of InGaZnO₄, In₂O₃ and ZnO, three of them at a mean-value point, the higher cutoff and finer grids changed none by over 4%. In narrower gaps the spin reaches further, and the errors are larger: for Se⁺ in Si, in PBEsol, 512 sites on a mesh changed the nearest Si's coupling by about 20%, and a weaker one by over a factor of two. Each PAW file was tested on a few small radicals or free ions, against all-electron X2C in PySCF in the same functional, with the coupling's operator by our own code. Each isotope below has VASP's error in a for the worst test with s-like spin, and for the worst with pure p or d spin, whose a comes from polarisation alone, where there was such a test. Those errors are percentages of the all-electron HSE06 value, and a positive one lies on the side away from zero. With p or d spin, much of r²SCAN's and PBEsol's difference from HSE06 in a is this error in the core's treatment, so b and the atoms' spins compare the functionals more fairly. The field gradients weren't tested in that way. Quadrupole couplings of B, Zn, Ga, Ge and In may be somewhat off. Searching 47 defects again, with three times the random moves, found a state that was over 0.1 eV lower at 5 of their 154 stable charges (3%), all in oxides.", "definitions": "Couplings are for H = S·A·I, with the state's whole spin S, and include the sign of the isotope's magnetic moment. The isotropic part a is the contact term. The axial part b is half of the dipolar principal value of largest size, so an axial tensor has a + 2b along its axis and a − b across it. At g = 2, 28.0 MHz splits a line by 1 mT. Vzz is the electric field gradient's principal value of largest size, and η is |Vxx − Vyy|/|Vzz|. In the methods other than HSE06, b and Vzz are from the principal values whose axes lie nearest to HSE06's. An atom's spin is the net spin, in electrons, of all the space that is nearer to it than to any other atom, so a vacancy's is shared among its neighbours. The parts by angular momentum are those within its PAW sphere, which misses much of a diffuse orbital and can take in some of a neighbour's. Places are in Å from the defect's middle. They and the axes are in the Cartesian frame of the primitive cell below. A small v is a vacancy.", "notes": ["In the search this charge was never the lowest, at any Fermi level in the gap, so it would be seen only out of equilibrium, as after light or irradiation.", "A list of an atom's neighbours stops at twelve, so more can lie within its range of lengths."], "structure_in_HSE06": {"in_words": "One Te lies 0.52 Å from a 3-fold site of O, with 4 Ga at 2.51 to 3.11 Å and 8 O at 2.74 to 3.10 Å. Of the host's other atoms, these have drawn together: Ga–Ga from 3.61 to 2.87 Å.", "atoms_as_element_x_y_z_spin": ["Te 0.00 0.00 0.00 0.56", "Ga -1.14 0.00 -2.23 0.00", "Ga -0.78 1.72 1.68 0.02", "Ga -0.76 -1.71 1.70 0.02"]}, "spin_on_all_atoms_by_element": {"HSE06": {"Ga": 0.07, "O": 0.37, "Te": 0.56}, "DD-PBE0": {"Ga": 0.07, "O": 0.37, "Te": 0.56}, "r²SCAN": {"Ga": 0.06, "O": 0.41, "Te": 0.53}, "PBEsol": {"Ga": 0.08, "O": 0.44, "Te": 0.48}}, "isotopes": {"¹²⁵Te": {"I": "1/2", "γ/2π_MHz/T": -13.545, "natural_abundance_percent": 7.07, "tests_on_radicals": {"with s-like spin": {"all_electron_a_in_HSE06_MHz": -3150, "VASP's_error_percent": {"HSE06": -4, "r²SCAN": -17, "PBEsol": 0}}, "with pure p spin": {"all_electron_a_in_HSE06_MHz": 307, "VASP's_error_percent": {"HSE06": 92, "r²SCAN": 212, "PBEsol": 50}}, "VASP's_error_in_b_in_HSE06_percent": 3}}, "¹⁷O": {"I": "5/2", "γ/2π_MHz/T": -5.774, "Q_barn": -0.0256, "natural_abundance_percent": 0.038, "tests_on_radicals": {"with s-like spin": {"all_electron_a_in_HSE06_MHz": -275, "VASP's_error_percent": {"HSE06": 3, "r²SCAN": 15, "PBEsol": 6}}, "with pure p spin": {"all_electron_a_in_HSE06_MHz": -58.8, "VASP's_error_percent": {"HSE06": 5, "r²SCAN": 69, "PBEsol": 19}}, "VASP's_error_in_b_in_HSE06_percent": 2}}, "⁶⁹Ga": {"I": "3/2", "γ/2π_MHz/T": 10.248, "Q_barn": 0.171, "natural_abundance_percent": 60.108, "tests_on_radicals": {"with s-like spin": {"all_electron_a_in_HSE06_MHz": 1783, "VASP's_error_percent": {"HSE06": -1, "r²SCAN": -3, "PBEsol": 0}}, "with pure p spin": {"all_electron_a_in_HSE06_MHz": -310, "VASP's_error_percent": {"HSE06": 22, "r²SCAN": 31, "PBEsol": 5}}, "VASP's_error_in_b_in_HSE06_percent": -2}}}, "about_the_shells": "No symmetry was imposed on the runs. The approximate point group has those of the crystal's operations that keep the nearby atoms within 0.07 Å (0.2 Å in a flexible network, if its bonds match), and the main spins and their couplings within 15%, in HSE06 or on a mesh if one was run. Spins and tensors are averaged over it, since the supercell and its k-point often have less symmetry than the defect. Where they split like nuclei by more than that, the group found is too low. A shell is the nuclei of one element that lie about as far from the defect's middle and whose principal values match within about 5% of the largest, by symmetry or by chance. Its values are their mean, and its place, neighbours and axis are those of one of them. Only the defect's own atoms, those with the most spin and the most strongly coupled are given, and none that lies nearly as close to the defect's image in the next cell. The values are for one frozen structure, whose spin can be gathered on fewer atoms than ESR finds. A real centre that hops or tunnels between like distortions shows their average, and one on another of the host's sites may differ.", "approximate_point_group": "Cs", "shells": [{"nucleus": "¹²⁵Te", "count": 1, "role": "the defect's own and the one with the most spin in HSE06", "place_Å": "0.00 0.00 0.00", "neighbours": "4 Ga at 2.51 to 3.11 Å and 2 O at 2.74 Å", "spin_on_each_atom": {"HSE06": 0.559, "DD-PBE0": 0.562, "r²SCAN": 0.534, "PBEsol": 0.481}, "spin_in_its_sphere_in_HSE06": {"s": 0.021, "p": 0.494, "d": 0.002}, "isotropic_a_MHz": {"HSE06": -541, "DD-PBE0": -548, "r²SCAN": -319, "PBEsol": -488}, "axial_b_MHz": {"HSE06": -826, "DD-PBE0": -832, "r²SCAN": -786, "PBEsol": -719}, "principal_values_in_HSE06_MHz": [-2194, 285, 284], "axis_of_b_in_HSE06": "0.99 0.00 -0.13"}, {"nucleus": "¹⁷O", "count": 2, "place_Å": "2.13 -1.49 -0.87", "from_the_nearest_atom_with_the_most_spin_Å": 2.74, "neighbours": "3 Ga at 1.87 to 1.97 Å", "spin_on_each_atom": {"HSE06": 0.099, "DD-PBE0": 0.099, "r²SCAN": 0.106, "PBEsol": 0.109}, "spin_in_its_sphere_in_HSE06": {"s": 0.006, "p": 0.078}, "isotropic_a_MHz": {"HSE06": -51.8, "DD-PBE0": -52.3, "r²SCAN": -54.6, "PBEsol": -43.8}, "core's_part_of_a_in_HSE06_MHz": 12.5, "axial_b_MHz": {"HSE06": -15.6, "DD-PBE0": -15.5, "r²SCAN": -16.5, "PBEsol": -16.2}, "principal_values_in_HSE06_MHz": [-83.0, -36.6, -35.9], "axis_of_b_in_HSE06": "0.77 -0.50 -0.40", "quadrupole_coupling_eQVzz/h_MHz": {"HSE06": 4.92, "DD-PBE0": 4.93, "r²SCAN": 4.68, "PBEsol": 4.62}, "η_in_HSE06": 0.47}, {"nucleus": "⁶⁹Ga", "count": 2, "place_Å": "-0.76 -1.71 1.70", "from_the_nearest_atom_with_the_most_spin_Å": 2.53, "neighbours": "5 O at 1.90 to 2.14 Å and 1 Te at 2.53 Å", "spin_on_each_atom": {"HSE06": 0.018, "DD-PBE0": 0.019, "r²SCAN": 0.016, "PBEsol": 0.019}, "spin_in_its_sphere_in_HSE06": {"s": 0.002, "p": 0.003, "d": 0.004}, "isotropic_a_MHz": {"HSE06": 22.7, "DD-PBE0": 23.5, "r²SCAN": 21.5, "PBEsol": 36.4}, "axial_b_MHz": {"HSE06": 4.42, "DD-PBE0": 4.49, "r²SCAN": 4.09, "PBEsol": 4.28}, "principal_values_in_HSE06_MHz": [31.5, 18.6, 18.0], "axis_of_b_in_HSE06": "0.05 0.80 -0.60", "quadrupole_coupling_eQVzz/h_MHz": {"HSE06": -20.3, "DD-PBE0": -20.4, "r²SCAN": -20.7, "PBEsol": -19.6}, "η_in_HSE06": 0.43}, {"nucleus": "⁶⁹Ga", "count": 1, "place_Å": "-1.14 0.00 -2.23", "from_the_nearest_atom_with_the_most_spin_Å": 2.51, "neighbours": "3 O at 1.82 to 1.83 Å and 1 Te at 2.51 Å", "spin_on_each_atom": {"HSE06": 0.003, "DD-PBE0": 0.003, "r²SCAN": 0.001, "PBEsol": 0.004}, "spin_in_its_sphere_in_HSE06": {"s": -0.002, "p": -0.002, "d": 0.001}, "isotropic_a_MHz": {"HSE06": -29.7, "DD-PBE0": -29.4, "r²SCAN": -33.4, "PBEsol": -24.1}, "axial_b_MHz": {"HSE06": -0.67, "DD-PBE0": -0.68, "r²SCAN": -0.81, "PBEsol": -0.45}, "principal_values_in_HSE06_MHz": [-31.1, -29.6, -28.5], "quadrupole_coupling_eQVzz/h_MHz": {"HSE06": 49.1, "DD-PBE0": 49.4, "r²SCAN": 46.4, "PBEsol": 45.2}, "η_in_HSE06": 0.16}, {"nucleus": "⁶⁹Ga", "count": 2, "place_Å": "2.55 1.55 0.94", "from_the_nearest_atom_with_the_most_spin_Å": 3.12, "neighbours": "4 O at 1.82 to 1.89 Å", "spin_on_each_atom": {"HSE06": 0.009, "DD-PBE0": 0.009, "r²SCAN": 0.008, "PBEsol": 0.01}, "spin_in_its_sphere_in_HSE06": {"s": -0.002, "p": -0.002, "d": 0.001}, "isotropic_a_MHz": {"HSE06": -28.3, "DD-PBE0": -28.7, "r²SCAN": -30.8, "PBEsol": -19.9}, "axial_b_MHz": {"HSE06": 0.96, "DD-PBE0": 0.96, "r²SCAN": 0.89, "PBEsol": 1.02}, "principal_values_in_HSE06_MHz": [-29.6, -28.9, -26.3], "axis_of_b_in_HSE06": "0.45 0.89 0.08", "quadrupole_coupling_eQVzz/h_MHz": {"HSE06": 18.3, "DD-PBE0": 18.4, "r²SCAN": 18.1, "PBEsol": 18.2}, "η_in_HSE06": 0.4}, {"nucleus": "¹⁷O", "count": 2, "place_Å": "-2.62 -1.53 1.18", "from_the_nearest_atom_with_the_most_spin_Å": 3.26, "neighbours": "3 Ga at 1.85 to 1.94 Å", "spin_on_each_atom": {"HSE06": 0.031, "DD-PBE0": 0.031, "r²SCAN": 0.033, "PBEsol": 0.035}, "spin_in_its_sphere_in_HSE06": {"s": 0.002, "p": 0.02}, "isotropic_a_MHz": {"HSE06": -17.4, "DD-PBE0": -17.6, "r²SCAN": -18.1, "PBEsol": -15.4}, "core's_part_of_a_in_HSE06_MHz": 3.16, "axial_b_MHz": {"HSE06": -4.26, "DD-PBE0": -4.25, "r²SCAN": -4.73, "PBEsol": -4.62}, "principal_values_in_HSE06_MHz": [-25.9, -13.2, -13.1], "axis_of_b_in_HSE06": "0.80 0.43 -0.42", "quadrupole_coupling_eQVzz/h_MHz": {"HSE06": 6.77, "DD-PBE0": 6.76, "r²SCAN": 6.6, "PBEsol": 6.63}, "η_in_HSE06": 0.05}, {"nucleus": "⁶⁹Ga", "count": 2, "place_Å": "2.39 -3.04 -2.03", "from_the_nearest_atom_with_the_most_spin_Å": 4.37, "neighbours": "6 O at 1.94 to 2.10 Å", "spin_on_each_atom": {"HSE06": 0.004, "DD-PBE0": 0.004, "r²SCAN": 0.004, "PBEsol": 0.005}, "spin_in_its_sphere_in_HSE06": {"s": 0.001, "p": 0.003, "d": 0.002}, "isotropic_a_MHz": {"HSE06": 17.9, "DD-PBE0": 17.6, "r²SCAN": 22.0, "PBEsol": 29.1}, "axial_b_MHz": {"HSE06": 2.48, "DD-PBE0": 2.47, "r²SCAN": 2.67, "PBEsol": 2.81}, "principal_values_in_HSE06_MHz": [22.9, 15.6, 15.3], "axis_of_b_in_HSE06": "0.00 0.80 0.60", "quadrupole_coupling_eQVzz/h_MHz": {"HSE06": 11.5, "DD-PBE0": 11.6, "r²SCAN": 11.1, "PBEsol": 11.1}, "η_in_HSE06": 0.3}, {"nucleus": "¹⁷O", "count": 1, "place_Å": "-0.87 0.01 2.96", "from_the_nearest_atom_with_the_most_spin_Å": 3.09, "neighbours": "4 Ga at 1.87 to 2.14 Å", "spin_on_each_atom": {"HSE06": 0.022, "DD-PBE0": 0.021, "r²SCAN": 0.023, "PBEsol": 0.026}, "spin_in_its_sphere_in_HSE06": {"s": 0.002, "p": 0.017}, "isotropic_a_MHz": {"HSE06": -14.3, "DD-PBE0": -14.5, "r²SCAN": -14.5, "PBEsol": -14.0}, "core's_part_of_a_in_HSE06_MHz": 2.65, "axial_b_MHz": {"HSE06": -3.62, "DD-PBE0": -3.6, "r²SCAN": -3.86, "PBEsol": -4.06}, "principal_values_in_HSE06_MHz": [-21.6, -10.9, -10.5], "axis_of_b_in_HSE06": "0.14 0.00 0.99", "quadrupole_coupling_eQVzz/h_MHz": {"HSE06": -1.85, "DD-PBE0": -1.84, "r²SCAN": -1.76, "PBEsol": -1.83}, "η_in_HSE06": 0.3}], "agreement_between_methods": {"about": "Each is against HSE06. The overlap is 1 − Σ|s − s′|/Σ(|s| + |s′|) over all atoms, and is 1 where their spins are the same. The counts and the mean are over the shells above that have a principal value of 5 MHz or more in HSE06, and the mean is of the changes' sizes, in the principal value whose axis lies nearest to that of HSE06's largest. DD-PBE0 has nearly HSE06's share of exact exchange in this host, so their agreement is little test.", "DD-PBE0": {"overlap_of_the_atoms'_spins": 1.0, "shells_with_the_same_sign_of_a": "8 of 8", "same_strongest_shell": true, "mean_change_in_the_largest_principal_value_percent": 1}, "r²SCAN": {"overlap_of_the_atoms'_spins": 0.96, "shells_with_the_same_sign_of_a": "8 of 8", "same_strongest_shell": true, "mean_change_in_the_largest_principal_value_percent": 9}, "PBEsol": {"overlap_of_the_atoms'_spins": 0.92, "shells_with_the_same_sign_of_a": "8 of 8", "same_strongest_shell": true, "mean_change_in_the_largest_principal_value_percent": 21}}, "host_crystal": {"space_group": "C2/m", "primitive_cell_Å": ["0.0000 3.0398 0.0000", "-1.3888 0.0000 5.6410", "6.1283 -1.5199 0.0022"], "supercell_matrix": [[-2, -2, -1], [-4, 1, 0], [1, -1, -2]], "nearest_image_Å": 12.6}, "run_times": ["a rough start in PBEsol or PBEsol+U, an HSE06 relaxation, and the couplings in HSE06 and then in the three other methods, in VASP (170 atoms): 8,994 s on 32 vCPUs (AMD EPYC)."]}